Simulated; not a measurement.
{"material": "AlN with Lu on 16.7% of the cation sites, as a (0001) film at -3% biaxial strain", "series": ["AlN with 8 X on cation sites, in a cell of 48 formula units, as a film at -3% strain: the element X changes", "AlN with n Lu on cation sites, in a cell of 48 formula units, as a film at -3% strain: the number n changes", "AlN with 8 Lu on cation sites, in a cell of 48 formula units, as a film: the strain changes"], "method": "Plane-wave PAW DFT in our DFT code, with static nuclei, in a neutral periodic cell of 48 formula units, Al40Lu8N48. Structures were searched with the learned potential PET-MAD, which also proposed the steps, and relaxed on r²SCAN+rVV10's forces at the k-point (¼, ¼, ¼). Values in r²SCAN, PBEsol and LDA are each relaxed again in that functional, on its own lattice, and HSE06's are single points on the r²SCAN+rVV10 structures. Energies, gaps and charges are taken on four k-points that include Γ, after a search for lower electronic states, which also tries spin in the main method, and in the others if the gap is narrow. A gap is between the last filled and the first empty level there, a defect's included. The smooth cutoff is centred at 570 eV, or 510 eV in HSE06. The film is a bulk cell with no surfaces, whose plane is held at this strain from the same composition's stress-free wurtzite phase (positive is tensile). Its height is free. The cations are in one fixed quasi-random arrangement. Coordinations are Hoppe's effective ones, with their weighted bond lengths. The dopants' and vacancies' sites aren't searched again in the reversed state, so it can differ in energy. Uniform reversal is a climbing elastic band on which the columns of atoms along c are held in step. The atoms are otherwise free. A barrier is its top over the starting state. That top wasn't tested for a second unstable direction, so a lower way may lie beside it. The polarisation is half the charge that a reversal moves along c, by Berry phases. Those phases, and the images' and the reversed state's energies, are at (¼, ¼, ¼). The steepest slope is the field along c at which the band's own path would run downhill throughout. Nothing is relaxed in a field, so it only estimates the intrinsic coercive field. Real films switch by nuclei and moving walls, at lower fields. The free path holds no atoms, and its barrier depends on the cell's size. It was searched with PET-MAD, on which its way between the saddles rests. The other methods have only the saddle that is highest in the main one.", "known_errors": ["The checks against measurements give mean differences, for r²SCAN+rVV10 unless another method is named. Our marks were set beforehand. A value's is in brackets, and changes between compositions or stresses have to be within 50% of their size, with 80% going the right way.", "The polarisation, against the remanent one of AlScN, AlBN, AlYN, AlGdN, GaScN and ZnMgO films: 7% off on 15 values (mark 10%); the changes are 37% off; 6 of 6 go the right way. This met our marks.", "The steepest slope of a uniform reversal's energy against its polarisation, in stress-free cells, against alloy films' coercive fields: 4.0 times as large on 9 values (mark 50%). This missed our marks. In clamped AlScN it's 6 times. Films switch by nuclei and moving walls.", "That slope's relative changes, against those of coercive fields: the changes are 39% off; 12 of 14 go the right way. This met our marks.", "Barriers have no measured values. Other dopants weren't checked, nor the effects of vacancies.", "VASP's r²SCAN+rVV10 differs by 1% on 6 barriers (of 228 meV per formula unit on average).", "In undoped crystals, on 24 barriers (of 409 meV per formula unit on average), the differences from the RPA are 3% for r²SCAN+rVV10, 4% for r²SCAN, 8% for PBEsol, 4% for LDA and 2% for HSE06.", "The free path is searched twice, the second time harder, and the lower sound one is kept. ", "Our DFT code warns that the Berry phases' mesh is coarse, but 2×2×4 k-points changed 7 polarisations by 0.2% at most.", "Another quasi-random arrangement of the dopants changed 12 uniform barriers by 4% on average, and 19 meV per formula unit at most."], "starting_state": {"r²SCAN+rVV10": {"a_A": 3.111, "c_A": 5.168, "c_over_a": 1.661, "mean_u": 0.3757, "least_and_most_buckling_of_a_column_A": [0.37, 0.75], "volume_per_cation_site_A3": 21.65, "by_element": {"Al": {"coordination": 4.0, "bond_A": 1.879, "bader_charge_e": 2.5}, "Lu": {"coordination": 4.0, "bond_A": 2.122, "bader_charge_e": 1.91}, "N": {"coordination": 3.7, "bond_A": 1.897, "bader_charge_e": -2.4}}, "mean_stress_in_the_plane_GPa": -12.4}, "gap_eV": {"r²SCAN+rVV10": 4.3, "HSE06": 5.07}}, "uniform_reversal": {"by the layered hexagonal structure": {"motion": "Each buckled layer flattens, and buckles the other way.", "barrier_meV_per_formula_unit": {"r²SCAN+rVV10": 618.0, "r²SCAN": 612.8, "PBEsol": 578.2, "LDA": 596.0, "HSE06": 614.5}, "polarisation_uC_per_cm2": {"r²SCAN+rVV10": 137.9, "r²SCAN": 137.4, "PBEsol": 137.2, "LDA": 139.5}, "steepest_slope_as_a_field_there_and_back_MV_per_cm": {"r²SCAN+rVV10": [48.6, 48.4], "r²SCAN": [50.2, 49.8], "PBEsol": [43.8, 43.6], "LDA": [45.2, 44.8]}, "reversed_state's_energy_meV_per_formula_unit": {"r²SCAN+rVV10": 4.6, "r²SCAN": 4.5, "PBEsol": 3.9, "LDA": 4.1}, "r²SCAN+rVV10": {"anions'_mean_travel_against_the_cations_A": 1.285, "effective_charge_of_an_anion_over_that_travel_e": -2.9, "images": {"charge_switched_uC_per_cm2": [0.0, 2.2, 9.1, 26.8, 56.2, 95.7, 137.8, 179.8, 218.8, 248.1, 266.5, 273.7, 275.7], "energy_meV_per_formula_unit": [0.0, 10.3, 48.7, 150.2, 340.1, 541.2, 617.8, 540.8, 340.1, 150.4, 49.8, 13.9, 4.6], "largest_force_left_eV_per_A": 0.02}}, "top": {"r²SCAN+rVV10": {"a_A": 3.111, "c_A": 4.921, "c_over_a": 1.582, "mean_u": 0.4998, "least_and_most_buckling_of_a_column_A": [-0.01, 0.01], "volume_per_cation_site_A3": 20.62, "by_element": {"Al": {"coordination": 3.2, "bond_A": 1.778, "bader_charge_e": 2.51}, "Lu": {"coordination": 4.0, "bond_A": 2.093, "bader_charge_e": 1.92}, "N": {"coordination": 3.0, "bond_A": 1.795, "bader_charge_e": -2.41}}, "mean_stress_in_the_plane_GPa": -42.1}, "gap_eV": {"r²SCAN+rVV10": 3.26, "HSE06": 3.97}}}}, "lowest_free_path_found": {"search": "PET-MAD relaxed 10 paths, towards 1 reversed state. The one that was kept, by its r²SCAN+rVV10 top, began as the route by the layered hexagonal structure, taken by single columns. It has 19 high summits in PET-MAD, of which r²SCAN+rVV10 refined 1.", "barrier_meV_per_formula_unit": {"r²SCAN+rVV10": 83.6, "r²SCAN": 78.8, "PBEsol": 81.6, "LDA": 85.8, "HSE06": 76.9}, "r²SCAN+rVV10": {"barrier_eV_per_cell": 4.01, "barrier_over_the_lowest_uniform_one": 0.14, "columns_at_the_top": {"under a fifth of the way": 14, "on their way": 1, "over four fifths of the way": 9}}, "top": {"r²SCAN+rVV10": {"a_A": 3.111, "c_A": 5.284, "c_over_a": 1.699, "mean_u": 0.4722, "least_and_most_buckling_of_a_column_A": [-0.79, 0.76], "volume_per_cation_site_A3": 22.14, "by_element": {"Al": {"coordination": 3.9, "bond_A": 1.872, "bader_charge_e": 2.5}, "Lu": {"coordination": 3.9, "bond_A": 2.123, "bader_charge_e": 1.92}, "N": {"coordination": 3.7, "bond_A": 1.889, "bader_charge_e": -2.4}}, "mean_stress_in_the_plane_GPa": -12.5}, "gap_eV": {"r²SCAN+rVV10": 3.66, "HSE06": 4.45}}}, "changes": {"from": "AlN with Lu on 16.7% of the cation sites, as a (0001) film at 0% biaxial strain", "the barrier to uniform reversal by the layered hexagonal structure, in meV per formula unit": {"r²SCAN+rVV10": 236.6, "r²SCAN": 226.1, "PBEsol": 238.0, "LDA": 250.2, "HSE06": 227.1, "methods_agree_on_the_sign": "yes"}, "the barrier on the lowest free path found, in meV per formula unit": {"r²SCAN+rVV10": 6.6, "r²SCAN": 5.8, "PBEsol": 6.4, "LDA": 6.9, "HSE06": 4.9, "methods_agree_on_the_sign": "yes"}, "the polarisation that reverses by the layered hexagonal structure, in μC/cm²": {"r²SCAN+rVV10": 16.0, "r²SCAN": 15.6, "PBEsol": 16.3, "LDA": 16.8, "methods_agree_on_the_sign": "yes"}}, "r²SCAN+rVV10_structure_at_the_top_by_the_layered_hexagonal_structure": {"cell_A": [[9.332, 0.0, 0.0], [0.0, 10.776, 0.0], [0.0, 0.0, 9.842]], "fractional_positions": {"Al": "0.9930 0.0083 0.9484; 0.1601 0.2460 0.9409; 0.0010 0.1637 0.2424; 0.1789 0.4070 0.2183; 0.9907 0.9985 0.4902; 0.1599 0.2496 0.4970; 0.9883 0.1705 0.7001; 0.1680 0.4087 0.7204; 0.0117 0.4960 0.9402; 0.1574 0.7610 0.9613; 0.0013 0.6787 0.1814; 0.1590 0.9345 0.1879; 0.9989 0.5075 0.5075; 0.1491 0.7504 0.4634; 0.9883 0.6707 0.7523; 0.1582 0.9262 0.7411; 0.3297 0.0028 0.9677; 0.5024 0.2496 0.9669; 0.3266 0.1751 0.1922; 0.5173 0.3952 0.2199; 0.5134 0.2416 0.4761; 0.3316 0.1598 0.7405; 0.3389 0.4907 0.9629; 0.4851 0.7424 0.9730; 0.4927 0.9279 0.2390; 0.4940 0.7513 0.4652; 0.5005 0.9228 0.6934; 0.8412 0.2558 0.9886; 0.6711 0.1591 0.1981; 0.6700 0.0005 0.4689; 0.8295 0.2518 0.4575; 0.6770 0.1608 0.7455; 0.8419 0.4183 0.7252; 0.6747 0.5001 0.9778; 0.8277 0.7452 0.9668; 0.8392 0.9182 0.2381; 0.6837 0.5028 0.4671; 0.8326 0.7471 0.4731; 0.6695 0.6743 0.7177; 0.8315 0.9143 0.7021", "Lu": "0.3188 0.0120 0.4610; 0.5252 0.4076 0.7200; 0.3028 0.6561 0.2181; 0.3385 0.4804 0.4663; 0.3220 0.6724 0.7136; 0.6635 0.9862 0.9706; 0.8685 0.4264 0.2239; 0.6567 0.6722 0.2209", "N": "0.9961 0.0053 0.2267; 0.1568 0.2482 0.2114; 0.9964 0.1650 0.4821; 0.1412 0.4075 0.4994; 0.9909 0.0059 0.7117; 0.1624 0.2397 0.7261; 0.9952 0.1697 0.9603; 0.1748 0.4106 0.9400; 0.0604 0.5292 0.2172; 0.1471 0.7771 0.1628; 0.9944 0.6642 0.4736; 0.1414 0.9080 0.4742; 0.0064 0.5030 0.7304; 0.1393 0.7660 0.7618; 0.9904 0.6603 0.9598; 0.1612 0.9344 0.9551; 0.3266 0.0110 0.2209; 0.5035 0.2351 0.1942; 0.3342 0.2036 0.4639; 0.5421 0.4015 0.4823; 0.3279 0.9978 0.7077; 0.5034 0.2208 0.7475; 0.3302 0.1684 0.9682; 0.5071 0.4159 0.9556; 0.3515 0.4659 0.2306; 0.4734 0.7685 0.2472; 0.3185 0.6764 0.4688; 0.5097 0.9178 0.4723; 0.3316 0.4853 0.6996; 0.5138 0.7590 0.6906; 0.3225 0.6561 0.9650; 0.4702 0.9008 0.9601; 0.6674 0.9924 0.2116; 0.8329 0.2378 0.2370; 0.6726 0.1602 0.4667; 0.8446 0.4195 0.4661; 0.6694 0.9972 0.7277; 0.8262 0.2570 0.7087; 0.6764 0.1782 0.9765; 0.8489 0.4194 0.9830; 0.6661 0.4862 0.1892; 0.8489 0.7557 0.2376; 0.6625 0.6642 0.4591; 0.8283 0.9143 0.4749; 0.7003 0.5190 0.7550; 0.8328 0.7516 0.7019; 0.6577 0.6723 0.9793; 0.8560 0.9021 0.9650"}}, "run_times": ["one route's r²SCAN+rVV10 relaxations and elastic bands in our DFT code, with starts and steps from PET-MAD (96 atoms): 3,449 s on 8 vCPUs (Intel Xeon).", "a search for paths with PET-MAD, and its r²SCAN+rVV10 saddles in our DFT code, 2 runs (96 atoms): 3,555 to 4,704 s each on 16 vCPUs (Intel Xeon).", "r²SCAN+rVV10 single points in our DFT code, with a search for lower electronic states and Bader charges (96 atoms): 521 s on 8 vCPUs (Intel Xeon).", "the phases, bands and saddle relaxed again in r²SCAN, in our DFT code, with steps from PET-MAD (96 atoms): 1,191 s on 8 vCPUs (AMD EPYC).", "r²SCAN single points in our DFT code, with a search for lower electronic states (96 atoms): 134 s on 8 vCPUs (AMD EPYC).", "the phases, bands and saddle relaxed again in PBEsol, in our DFT code, with steps from PET-MAD (96 atoms): 844 s on 8 vCPUs (Intel Xeon).", "PBEsol single points in our DFT code, with a search for lower electronic states (96 atoms): 136 s on 8 vCPUs (Intel Xeon).", "the phases, bands and saddle relaxed again in LDA, in our DFT code, with steps from PET-MAD (96 atoms): 958 s on 8 vCPUs (Intel Xeon).", "LDA single points in our DFT code, with a search for lower electronic states (96 atoms): 76 s on 8 vCPUs (Intel Xeon).", "HSE06 single points in our DFT code, with a search for lower electronic states (96 atoms): 26 s on one H100.", "r²SCAN+rVV10 single points in our DFT code, with a search for lower electronic states and Berry phases (96 atoms): 187 s on 8 vCPUs (Intel Xeon).", "r²SCAN single points in our DFT code, with a search for lower electronic states and Berry phases (96 atoms): 262 s on 8 vCPUs (Intel Xeon).", "PBEsol single points in our DFT code, with a search for lower electronic states and Berry phases (96 atoms): 171 s on 8 vCPUs (Intel Xeon).", "LDA single points in our DFT code, with a search for lower electronic states and Berry phases (96 atoms): 158 s on 8 vCPUs (Intel Xeon)."]}